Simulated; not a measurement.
{"formula": "MgAl2Se4", "space_group": "R-3m", "property": "doping limits", "method": {"name": "r²SCAN+rVV10 supercells of the charged native defects, at one k-point, corrected for their size, and set against HSE06's band edges", "program": "VASP 6.6.1, with our DFT code for the band edges and the permittivity, and pydefect 0.10.1 for the correction", "known_error": "Where two crystals' limits differed by 0.75 eV or more, the one with the lower value had reached the higher measured carrier density in 26 of 26 p-type pairs, mostly against three oxides, and 36 of 47 n-type ones, and in wide gaps the limits can be too hopeful by 0.7 eV or more."}, "notes": ["The limits are from vacancies of Mg, Al and Se; interstitial Mg, Al and Se; the antisites Se on Mg, Se on Al, Mg on Se, Al on Se, Al on Mg and Mg on Al. Net charges are in brackets, with any spin. With its electrons paired, each is taken at its usual charges, or, if it has none, at growing charges of both signs, up to one that is too great for it, and beyond 4 only as far as its ions' full charges lead. Unpaired electrons are tried where one of those states has a level for them. A listed state needn't be the defect's stable one anywhere in the gap, and at a high charge may include carriers that the host traps beside it. The supercell has 49 atoms, and its images lie 10.3 Å apart. There, at one mean-value k-point, away from Γ, VASP relaxed 76 defect structures with PBEsol, and then, with r²SCAN+rVV10, each defect's best at each charge that it held. A relaxation stops, often at its first step in the second functional, once it is predicted to gain under 4 meV more in the first or 8 meV in the second, and that gain is counted. One that runs out of steps may have up to 50 meV left. The size correction (after Kumagai and Oba) uses a static permittivity of 6.4 to 9.0 by axis.", "A limit is the Fermi level at which the first of these native defects costs nothing, and says nothing of whether a dopant dissolves or is shallow.", "The remaining notes are on the crystal's structure and ground state.", "The gap in r²SCAN+rVV10 is typically 20 to 30% too narrow, by our tests."], "caution": "The crystal's structure or ground state is in some doubt; see the notes after the results.", "structure": {"cell": {"a": 3.875, "c": 38.693}, "sites": [["Mg", "3a", 0, 0, 0], ["Al", "6c", 0, 0, 0.2372], ["Se", "6c", 0, 0, 0.1234], ["Se", "6c", 0, 0, 0.2962]], "relaxed_in": "r²SCAN+rVV10", "starting_structure": "a calculated one from the Materials Project"}, "values": {"host_band_gap_eV": 2.08, "p_type_limit_above_valence_band_eV": 0.65, "n_type_limit_below_conduction_band_eV": 0.44, "growth_for_these_limits": "the best for each doping"}, "ground_state": {"method": "r²SCAN+rVV10", "program": "our DFT code", "energy_above_hull_meV_per_atom": 23, "magnetic_order": "none"}, "notes_on_the_results": {"notes": ["Aligned by the mean electrostatic potential, HSE06's valence-band top lies 0.32 eV below r²SCAN+rVV10's, and its conduction-band bottom 0.03 eV above r²SCAN+rVV10's, whose gap is 1.73 eV with the supercell's settings. The chemical potentials are bounded by the crystal's competing phases, calculated in our DFT code with r²SCAN+rVV10 at 0 K. Any lower form of its own formula is ignored. These energies put the crystal 3 meV per atom above its competing phases of other formulas, which is within the functional's error, so it is taken as level with them, which narrows the chemical potentials' range or fixes them.", "p-type limit: 0.65 eV, counted from the valence-band top into the gap. With the Fermi level there, Al on Mg (+) costs nothing. This is with chemical potentials, counted from the elements at 0 K, of −2.88 eV for Mg, −2.39 eV for Al and −0.07 eV for Se, in equilibrium with solid Al₂Se₃ (structure by analogy), solid MgSe from the Materials Project and solid MgSe₂ from the Materials Project. The limit depends on how stable solid Al₂Se₃ really is, for which only a predicted structure was used.", "In that growth, with the Fermi level at the valence-band top, the formation energies, in the order in which the donors would pin it, are −0.65 eV for Al on Mg (+), 0.47 eV for Se on Mg (2+), 1.26 eV for interstitial Al (3+), 1.21 eV for interstitial Mg (2+), 1.22 eV for the Se vacancy (2+), 1.80 eV for interstitial Al (2+, spin 1/2), 3.64 eV for Mg on Se (4+), 3.27 eV for Al on Se (3+), 1.25 eV for Se on Al (+), 1.25 eV for Se on Mg (+, spin 1/2), 4.04 eV for Mg on Se (3+, spin 1/2), 3.39 eV for Mg on Se (2+), 3.86 eV for Al on Se (2+, spin 1/2), 2.60 eV for interstitial Mg (+, spin 1/2), 2.72 eV for the Se vacancy (+, spin 1/2) and 4.86 eV for Al on Se (+). Where a defect costs more at a greater charge, by these energies it never takes that charge with the Fermi level in the gap. For Al on Se (5+) there is only a rough estimate from PBEsol, by which it would pin the Fermi level later. Al on Mg (+) has 6 Se at 2.56 Å, where Mg had 6 Se at 2.66 Å.", "n-type limit: 0.44 eV, counted from the conduction-band bottom into the gap. With the Fermi level there, Mg on Al (−) costs nothing. This is with chemical potentials, counted from the elements at 0 K, of −1.29 eV for Mg, 0.00 eV for Al and −1.66 eV for Se, in equilibrium with elemental Al, solid Al₂Se₃ (structure by analogy) and solid MgSe from the Materials Project. The limit depends on how stable solid Al₂Se₃ really is, for which only a predicted structure was used.", "In that growth, with the Fermi level at the conduction-band bottom, the formation energies, in the order in which the acceptors would pin it, are −0.44 eV for Mg on Al (−), 0.84 eV for the Al vacancy (3−), 1.19 eV for the Mg vacancy (2−), 2.25 eV for Al on Se (3−), 1.52 eV for the Se vacancy (2−), 1.65 eV for the Al vacancy (2−, spin 1/2), 1.85 eV for Al on Se (2−, spin 1/2), 2.18 eV for interstitial Se (2−), 5.02 eV for Mg on Se (4−), 4.23 eV for Mg on Se (3−, spin 1/2), 1.78 eV for Al on Se (−), 1.87 eV for the Se vacancy (−, spin 1/2), 4.02 eV for Se on Mg (2−), 4.05 eV for Mg on Se (2−), 2.15 eV for the Mg vacancy (−, spin 1/2), 3.77 eV for Mg on Se (−, spin 1/2) and 4.73 eV for Se on Mg (−, spin 1/2). Where a defect costs more at a greater charge, by these energies it never takes that charge with the Fermi level in the gap. For a lower form of the Se vacancy (2−), Se on Mg (4−) and a lower form of Mg on Se (4−) there is only a rough estimate from PBEsol, by which each would pin the Fermi level later. Mg on Al (−) has 4 Se at 2.43 to 2.61 Å, where Al had 4 Se at 2.29 to 2.47 Å.", "Se on Mg (4+), Se on Mg (3+), Se on Al (3+) and Se on Al (2+) are left out, since each doesn't hold that charge here, and takes electrons from the valence band or from distant atoms. Whether a defect holds a charge was tested only in PBEsol or r²SCAN, so a state that is left out might be held with the Fermi level between r²SCAN's band edge and HSE06's.", "The remaining notes are on the crystal's structure and ground state.", "The crystal lies 23 meV per atom above another structure of this formula, one built by analogy with a form of ZnAl₂Se₄, in space group I-4."]}, "run_times": {"this_property": ["Our DFT code, r²SCAN single point, 2 runs (7 atoms): 10 s (256 k-points) and 11 s (64 k-points) on 4 vCPUs.", "Our DFT code, r²SCAN single point with band energies, 3 runs (7 atoms): from 6 s (128 k-points, bands at 4 k-points) to 9 s (64 k-points, bands at 59 k-points) on 4 vCPUs, summing to 23 s.", "Our DFT code, HSE06 single point with band energies (7 atoms, 64 k-points, bands at 2 k-points): 21 s on 16 vCPUs (AMD EPYC).", "Our DFT code, r²SCAN DFPT Γ-point phonons, permittivity and Born charges with their ground state (7 atoms, 98 k-points, 392-point k-mesh for the density and further k-points of its own for the field's response): 3.4 min on 4 vCPUs (Intel Xeon Platinum 8259CL).", "pydefect, finite-size charge corrections, 109 runs: 2 to 4 s each on 4 vCPUs (Intel Xeon), summing to 4.3 min.", "Its runs, timed or not, include those on the perfect crystal, and any on an element, but not those behind its hull of competing phases."]}}